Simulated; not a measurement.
{"material": "Au₅Sn on AlGaAs₂(110)", "family": "metallic compounds on III–V and II–VI semiconductors", "design": {"semiconductor": "AlGaAs2", "face": "(110)", "contact": "Au5Sn"}, "name": "Au₅Sn on AlGaAs₂(110)", "semiconductor": "AlGaAs2", "semiconductor_face": "(110)", "contact": "Au5Sn", "contact_structure": "relaxed from COD 1510571", "contact_space_group": "R32", "spin": "none, so any magnetic order is left out", "terminating_element": null, "segregated_element": null, "method": "Periodic cells of alternating semiconductor and contact, each with two interfaces and its own orientation of the contact, which takes the strain. The learned potential PET-MAD chose each cell's endings and arrangement. Our DFT code then relaxed all but the semiconductor's middle in r²SCAN (PAW, 480 eV). A barrier joins r²SCAN's Fermi level to the bulk's HSE06 band edges through the electrostatic potential in that middle, with spin–orbit coupling in the valence edge. It and the interface energy are means of the cell's two interfaces. The interface energy is against the bulk semiconductor and the strained contact, whose strain energy is the learned potential's, at the chemical potentials given, which are in the middle of any range that is left free, and against the pure element for any added atoms. That with no reservoir has each cell at the potentials that favour it least, of those that the two crystals allow with the difference between the two mixed elements held as given. A relaxation has settled once its forces are under 0.12 eV/Å and the next step promises under 0.03 eV, or once they are under 0.35 eV/Å and two steps have gained under 0.03 eV.", "check_against_measurements": {"summary": "This method failed its comparison with measurements on such contacts. Against 47 published barriers of cleanly laid contacts on III–V crystals, nearly all pure metals and two on an antimony-covered face, it was 0.30 eV off (root mean square), and 0.19 eV too low on average. The difference between two contacts on one crystal was 0.22 eV off, which is worse than the 0.17 eV of predicting none, though the difference between two semiconductors under one metal did beat that. These compounds, the ordered alloys and interface energies are unchecked. So these values are this method's, and aren't known to be a real contact's.", "properties": {}}, "notes": ["arsenic's chemical potential is against its layers as r²SCAN relaxed them, which lie much further apart than in grey arsenic", "every interface is clean and at 0 K; the search lets the outer 3 to 4 Å of each crystal mix, which for a reactive metal can take up most or all of the contact, as that may be only 11 Å thick", "the search is short and can miss the lowest arrangement, and the barriers have no image lowering or band bending", "the k-mesh is shifted to leave out the zone's centre, so states at a band's very edge aren't sampled; a negative barrier means that the Fermi level lies in the band, and its size is rough", "VASP supplied the band edges' small steps from the k-mesh to the true extrema, and the spin–orbit shift", "the two mixed elements' chemical potentials differ as the energies of formation of AlAs and GaAs do, or as nearly as the contact allows", "AlGaAs₂ is an ordered crystal, which stands for the alloy with equal parts", "a parent compound's calculated gap is 0.2 to 0.4 eV too narrow, so this crystal's is probably narrower than the real alloy's"], "electron_barrier_eV": 1.13, "hole_barrier_eV": 0.61, "hse06_band_gap_eV": 1.74, "interface_energy_J_per_m2": 0.47, "interface_energy_with_no_reservoir_J_per_m2": 0.5, "values_are": "means over the cells", "cells_without_a_result": 0, "barrier_standard_error_eV": 0.1, "barrier_standard_error_is": "from the 0.14 eV by which such a contact's cells usually scatter", "chemical_potentials_against_the_elements_eV": {"Al": -0.79, "Ga": -0.45, "As": -0.45, "Au": -0.02, "Sn": -0.09}, "cells": [{"contact_face": "(01-12)", "contact_strains_percent": [-0.3, -2.1], "area_angstrom2": 113.8, "formula": "Al35As65Au62Ga30Sn18", "electron_barrier_eV": 1.16, "hole_barrier_eV": 0.58, "interface_energy_J_per_m2": 0.42, "k_mesh": [6, 2, 1], "largest_force_eV_per_angstrom": 0.052, "relaxation_settled": true, "thickest_mixed_layer_angstrom": 0.0, "contact_atoms": 80, "contact_atoms_over_3.6_angstrom_from_the_semiconductors": 54, "structure_from_the_learned_potential": {"lattice_angstrom": [[0.0, 5.667, 0.0], [-20.073, 0.0, 0.0], [-9.447, 0.365, 40.418]], "species": ["Au", "Au", "Au", "Au", "Au", "Au", "Au", "Au", "Au", "Sn", "Sn", "Au", "Au", "Au", "Au", "Au", "Au", "Sn", "Sn", "Au", "Au", "Au", "Al", "Al", "Al", "Al", "Al", "As", "As", "As", "As", "As", "As", "As", "As", "As", "As", "Ga", "Ga", "Ga", "Ga", "Ga", "Al", "Al", "Al", "Al", "Al", "As", "As", "As", "As", "As", "Ga", "As", "Ga", "As", "Ga", "As", "Ga", "As", "Ga", "As", "Al", "Al", "Al", "Al", "Al", "As", "As", "As", "As", "As", "Ga", "As", "Ga", "As", "Ga", "As", "Ga", "As", "Ga", "As", "Al", "Al", "Al", "Al", "Al", "As", "As", "As", "As", "As", "Ga", "As", "Ga", "As", "Ga", "As", "Ga", "As", "Ga", "As", "Al", "Al", "Al", "Al", "Al", "As", "As", "As", "As", "As", "Ga", "As", "Ga", "As", "Ga", "As", "Ga", "As", "Ga", "As", "As", "As", "As", "As", "As", "Al", "Al", "Al", "Al", "Al", "Ga", "Ga", "Ga", "Ga", "Ga", "As", "As", "As", "As", "As", "As", "As", "As", "As", "Al", "As", "Al", "Al", "Al", "Al", "Au", "Au", "Au", "Sn", "Sn", "Au", "Au", "Au", "Au", "Au", "Au", "Au", "Sn", "Sn", "Sn", "Sn", "Au", "Au", "Au", "Au", "Au", "Au", "Au", "Au", "Au", "Au", "Sn", "Sn", "Sn", "Sn", "Au", "Au", "Au", "Au", "Au", "Au", "Au", "Au", "Au", "Au", "Au", "Au", "Au", "Au", "Au", "Au", "Au", "Au", "Au", "Au", "Sn", "Sn", "Sn", "Sn", "Au", "Au", "Au", "Au"], "cartesian_positions_angstrom": [[-10.724, 0.802, -16.877], [-5.412, 0.667, -16.762], [-15.905, 0.798, -16.741], [-0.662, 0.929, -16.758], [-1.485, 3.795, -16.845], [-6.725, 3.999, -15.906], [-11.927, 3.264, -16.133], [-14.4, 4.431, -15.509], [-9.493, 4.383, -15.445], [-18.266, 4.844, -15.567], [-3.971, 4.18, -15.135], [-16.586, 2.828, -14.79], [-19.03, 1.736, -14.34], [-1.762, 2.386, -14.529], [-13.954, 1.768, -14.498], [-10.03, 1.837, -14.367], [-5.614, 1.945, -14.33], [-11.999, 5.512, -14.302], [-7.757, 0.319, -14.029], [-0.645, 5.172, -14.342], [-16.253, 5.878, -13.906], [-3.235, 0.527, -13.385], [-18.072, 2.77, -12.212], [-14.074, 2.794, -12.211], [-9.957, 2.833, -12.12], [-5.962, 2.894, -12.071], [-2.097, 2.728, -12.036], [-16.078, 4.242, -12.036], [-0.069, 4.151, -12.096], [-12.016, 4.174, -11.993], [-7.972, 4.288, -11.946], [-3.985, 4.312, -11.88], [-18.074, 1.4, -10.128], [-14.065, 1.42, -10.127], [-10.017, 1.433, -10.078], [-6.008, 1.469, -10.041], [-1.997, 1.387, -9.995], [-12.048, 5.685, -10.046], [-16.071, 5.646, -10.018], [-20.072, 5.626, -10.092], [-8.001, 5.701, -9.963], [-4.022, 5.704, -9.893], [-18.071, 2.798, -8.078], [-14.053, 2.815, -8.074], [-10.05, 2.832, -8.049], [-1.975, 2.839, -8.025], [-6.029, 2.844, -8.018], [-12.052, 4.248, -8.039], [-16.065, 4.221, -8.018], [-20.05, 4.245, -8.043], [-8.038, 4.242, -8.004], [-4.011, 4.214, -7.97], [-16.059, 0.0, -6.022], [-18.066, 1.422, -6.022], [-12.044, 0.0, -6.022], [-14.051, 1.422, -6.022], [-8.029, 0.0, -6.022], [-10.037, 1.422, -6.022], [-4.015, 0.0, -6.022], [-6.022, 1.422, -6.022], [0.0, 0.0, -6.022], [-2.007, 1.422, -6.022], [-18.066, 2.833, -4.015], [-14.051, 2.833, -4.015], [-10.037, 2.833, -4.015], [-6.022, 2.833, -4.015], [-2.007, 2.833, -4.015], [-16.059, 4.245, -4.015], [-12.044, 4.245, -4.015], [-8.029, 4.245, -4.015], [-4.015, 4.245, -4.015], [0.0, 4.245, -4.015], [-16.059, 0.0, -2.007], [-18.066, 1.422, -2.007], [-12.044, 0.0, -2.007], [-14.051, 1.422, -2.007], [-8.029, 0.0, -2.007], [-10.037, 1.422, -2.007], [-4.015, 0.0, -2.007], [-6.022, 1.422, -2.007], [0.0, 0.0, -2.007], [-2.007, 1.422, -2.007], [-18.066, 2.833, 0.0], [-14.051, 2.833, 0.0], [-10.037, 2.833, 0.0], [-6.022, 2.833, 0.0], [-2.007, 2.833, 0.0], [-16.059, 4.245, 0.0], [-12.044, 4.245, 0.0], [-8.029, 4.245, 0.0], [-4.015, 4.245, 0.0], [0.0, 4.245, 0.0], [-16.059, 0.0, 2.007], [-18.066, 1.422, 2.007], [-12.044, 0.0, 2.007], [-14.051, 1.422, 2.007], [-8.029, 0.0, 2.007], [-10.037, 1.422, 2.007], [-4.015, 0.0, 2.007], [-6.022, 1.422, 2.007], [0.0, 0.0, 2.007], [-2.007, 1.422, 2.007], [-18.066, 2.833, 4.015], [-14.051, 2.833, 4.015], [-10.037, 2.833, 4.015], [-6.022, 2.833, 4.015], [-2.007, 2.833, 4.015], [-16.059, 4.245, 4.015], [-12.044, 4.245, 4.015], [-8.029, 4.245, 4.015], [-4.015, 4.245, 4.015], [0.0, 4.245, 4.015], [-16.059, 0.0, 6.022], [-18.066, 1.422, 6.022], [-12.044, 0.0, 6.022], [-14.051, 1.422, 6.022], [-8.029, 0.0, 6.022], [-10.037, 1.422, 6.022], [-4.015, 0.0, 6.022], [-6.022, 1.422, 6.022], [0.0, 0.0, 6.022], [-2.007, 1.422, 6.022], [-4.021, 4.215, 7.984], [-20.066, 4.254, 8.019], [-8.05, 4.23, 8.019], [-16.051, 4.231, 8.014], [-12.048, 4.231, 8.04], [-1.996, 2.843, 8.028], [-6.05, 2.832, 8.03], [-18.061, 2.829, 8.056], [-10.049, 2.806, 8.057], [-14.045, 2.816, 8.063], [-4.023, 5.7, 9.908], [-20.079, 5.719, 9.985], [-16.036, 5.662, 10.003], [-8.04, 5.63, 10.031], [-12.078, 5.64, 10.064], [-6.041, 1.405, 10.028], [-2.029, 1.471, 10.065], [-18.049, 1.438, 10.099], [-10.044, 1.389, 10.089], [-14.045, 1.438, 10.116], [-0.036, 4.224, 11.92], [-4.069, 4.381, 11.952], [-8.012, 4.075, 11.975], [-16.048, 4.286, 12.034], [-2.096, 2.896, 12.112], [-12.094, 4.174, 12.108], [-5.898, 2.72, 12.118], [-18.043, 2.868, 12.142], [-10.095, 2.683, 12.229], [-14.182, 2.65, 12.316], [-11.038, 0.573, 13.366], [-4.742, 0.608, 13.486], [-15.481, 0.563, 13.516], [-20.019, 5.908, 13.973], [-7.484, 5.6, 14.102], [-2.157, 1.802, 14.317], [-17.86, 1.936, 14.448], [-13.082, 4.847, 14.542], [-9.173, 2.024, 14.59], [-6.285, 2.481, 14.678], [-17.62, 4.803, 14.885], [-13.612, 1.976, 14.773], [-3.748, 3.932, 15.158], [-10.655, 3.993, 15.645], [-20.003, 3.227, 15.88], [-15.325, 3.779, 15.909], [-1.585, 5.449, 16.266], [-6.157, 4.751, 16.318], [-4.123, 1.074, 16.367], [-8.865, 5.733, 16.802], [-13.624, 5.834, 17.103], [-7.827, 2.674, 17.071], [-18.559, 5.717, 17.394], [-17.611, 2.745, 17.341], [-12.649, 2.901, 17.241], [-2.47, 2.954, 17.543], [-16.001, 0.776, 18.56], [-0.93, 0.808, 18.79], [-5.952, 0.901, 18.475], [-10.992, 0.894, 18.371], [-15.166, 3.659, 18.688], [0.01, 3.636, 18.77], [-5.019, 3.689, 18.628], [-10.124, 3.678, 18.488], [-17.627, 4.364, 19.978], [-2.582, 4.469, 19.978], [-7.593, 4.423, 19.57], [-12.624, 4.449, 19.711], [-18.519, 1.492, 20.041], [-3.519, 1.549, 19.855], [-8.416, 1.585, 19.692], [-13.475, 1.566, 19.803], [-15.976, 2.306, 21.196], [-1.045, 2.424, 21.266], [-5.971, 2.479, 21.188], [-10.876, 2.445, 21.041], [-0.029, 5.062, 21.376], [-5.098, 5.216, 21.187], [-10.065, 5.256, 20.988], [-15.101, 5.104, 21.263], [-18.305, 3.13, 22.696], [-3.561, 3.136, 22.588], [-8.39, 3.195, 22.369], [-13.424, 3.077, 22.38], [-17.515, 0.306, 22.553], [-2.615, 0.313, 22.497], [-7.605, 0.302, 22.21], [-12.504, 0.346, 22.234]]}, "structure_relaxed_in_r2scan": {"lattice_angstrom": [[0.0, 5.667, 0.0], [-20.073, 0.0, 0.0], [-9.505, 0.441, 40.519]], "species": ["Au", "Au", "Au", "Au", "Au", "Au", "Au", "Au", "Au", "Sn", "Sn", "Au", "Au", "Au", "Au", "Au", "Au", "Sn", "Sn", "Au", "Au", "Au", "Al", "Al", "Al", "Al", "Al", "As", "As", "As", "As", "As", "As", "As", "As", "As", "As", "Ga", "Ga", "Ga", "Ga", "Ga", "Al", "Al", "Al", "Al", "Al", "As", "As", "As", "As", "As", "Ga", "As", "Ga", "As", "Ga", "As", "Ga", "As", "Ga", "As", "Al", "Al", "Al", "Al", "Al", "As", "As", "As", "As", "As", "Ga", "As", "Ga", "As", "Ga", "As", "Ga", "As", "Ga", "As", "Al", "Al", "Al", "Al", "Al", "As", "As", "As", "As", "As", "Ga", "As", "Ga", "As", "Ga", "As", "Ga", "As", "Ga", "As", "Al", "Al", "Al", "Al", "Al", "As", "As", "As", "As", "As", "Ga", "As", "Ga", "As", "Ga", "As", "Ga", "As", "Ga", "As", "As", "As", "As", "As", "As", "Al", "Al", "Al", "Al", "Al", "Ga", "Ga", "Ga", "Ga", "Ga", "As", "As", "As", "As", "As", "As", "As", "As", "As", "Al", "As", "Al", "Al", "Al", "Al", "Au", "Au", "Au", "Sn", "Sn", "Au", "Au", "Au", "Au", "Au", "Au", "Au", "Sn", "Sn", "Sn", "Sn", "Au", "Au", "Au", "Au", "Au", "Au", "Au", "Au", "Au", "Au", "Sn", "Sn", "Sn", "Sn", "Au", "Au", "Au", "Au", "Au", "Au", "Au", "Au", "Au", "Au", "Au", "Au", "Au", "Au", "Au", "Au", "Au", "Au", "Au", "Au", "Sn", "Sn", "Sn", "Sn", "Au", "Au", "Au", "Au"], "cartesian_positions_angstrom": [[-10.628, 0.907, -17.021], [-5.118, 0.58, -16.72], [-15.858, 0.702, -16.688], [-0.62, 0.92, -16.754], [-1.524, 3.82, -16.842], [-6.733, 4.134, -15.775], [-11.878, 3.226, -16.142], [-14.314, 4.349, -15.416], [-9.55, 4.484, -15.371], [-18.302, 4.689, -15.625], [-3.954, 4.13, -15.135], [-16.531, 2.739, -14.61], [-19.045, 1.755, -14.419], [-1.777, 2.36, -14.537], [-13.961, 1.666, -14.446], [-9.99, 1.839, -14.398], [-5.622, 1.956, -14.324], [-11.974, 5.504, -14.26], [-7.758, 0.347, -13.905], [-0.622, 5.179, -14.321], [-16.289, 5.684, -13.97], [-3.262, 0.522, -13.347], [-18.127, 2.765, -12.226], [-14.077, 2.782, -12.204], [-9.965, 2.829, -12.129], [-5.985, 2.898, -12.058], [-2.119, 2.725, -12.05], [-16.107, 4.195, -11.972], [-0.093, 4.154, -12.07], [-12.03, 4.161, -11.974], [-7.994, 4.288, -11.9], [-3.996, 4.306, -11.862], [-18.103, 1.405, -10.142], [-14.064, 1.417, -10.118], [-10.028, 1.433, -10.076], [-6.021, 1.468, -10.028], [-2.006, 1.394, -9.989], [-12.046, 5.676, -10.033], [-16.084, 5.683, -10.012], [-20.093, 5.624, -10.084], [-8.017, 5.706, -9.93], [-4.034, 5.713, -9.891], [-18.076, 2.803, -8.081], [-14.058, 2.822, -8.069], [-10.055, 2.833, -8.044], [-1.981, 2.845, -8.02], [-6.03, 2.848, -8.011], [-12.055, 4.25, -8.032], [-16.07, 4.233, -8.03], [-20.057, 4.25, -8.038], [-8.042, 4.239, -7.987], [-4.016, 4.223, -7.972], [-16.059, 0.0, -6.022], [-18.066, 1.422, -6.022], [-12.044, 0.0, -6.022], [-14.051, 1.422, -6.022], [-8.029, 0.0, -6.022], [-10.037, 1.422, -6.022], [-4.015, 0.0, -6.022], [-6.022, 1.422, -6.022], [0.0, 0.0, -6.022], [-2.007, 1.422, -6.022], [-18.066, 2.833, -4.015], [-14.051, 2.833, -4.015], [-10.037, 2.833, -4.015], [-6.022, 2.833, -4.015], [-2.007, 2.833, -4.015], [-16.059, 4.245, -4.015], [-12.044, 4.245, -4.015], [-8.029, 4.245, -4.015], [-4.015, 4.245, -4.015], [0.0, 4.245, -4.015], [-16.059, 0.0, -2.007], [-18.066, 1.422, -2.007], [-12.044, 0.0, -2.007], [-14.051, 1.422, -2.007], [-8.029, 0.0, -2.007], [-10.037, 1.422, -2.007], [-4.015, 0.0, -2.007], [-6.022, 1.422, -2.007], [0.0, 0.0, -2.007], [-2.007, 1.422, -2.007], [-18.066, 2.833, 0.0], [-14.051, 2.833, 0.0], [-10.037, 2.833, 0.0], [-6.022, 2.833, 0.0], [-2.007, 2.833, 0.0], [-16.059, 4.245, 0.0], [-12.044, 4.245, 0.0], [-8.029, 4.245, 0.0], [-4.015, 4.245, 0.0], [0.0, 4.245, 0.0], [-16.059, 0.0, 2.007], [-18.066, 1.422, 2.007], [-12.044, 0.0, 2.007], [-14.051, 1.422, 2.007], [-8.029, 0.0, 2.007], [-10.037, 1.422, 2.007], [-4.015, 0.0, 2.007], [-6.022, 1.422, 2.007], [0.0, 0.0, 2.007], [-2.007, 1.422, 2.007], [-18.066, 2.833, 4.015], [-14.051, 2.833, 4.015], [-10.037, 2.833, 4.015], [-6.022, 2.833, 4.015], [-2.007, 2.833, 4.015], [-16.059, 4.245, 4.015], [-12.044, 4.245, 4.015], [-8.029, 4.245, 4.015], [-4.015, 4.245, 4.015], [0.0, 4.245, 4.015], [-16.059, 0.0, 6.022], [-18.066, 1.422, 6.022], [-12.044, 0.0, 6.022], [-14.051, 1.422, 6.022], [-8.029, 0.0, 6.022], [-10.037, 1.422, 6.022], [-4.015, 0.0, 6.022], [-6.022, 1.422, 6.022], [0.0, 0.0, 6.022], [-2.007, 1.422, 6.022], [-4.02, 4.222, 7.976], [-20.068, 4.26, 8.012], [-8.055, 4.236, 8.013], [-16.053, 4.236, 8.005], [-12.045, 4.238, 8.037], [-1.999, 2.844, 8.023], [-6.05, 2.842, 8.018], [-18.065, 2.836, 8.055], [-10.049, 2.806, 8.055], [-14.041, 2.823, 8.056], [-4.035, 5.698, 9.903], [-20.079, 5.731, 9.971], [-16.052, 5.682, 9.978], [-8.04, 5.625, 10.029], [-12.072, 5.633, 10.068], [-6.05, 1.407, 9.999], [-2.034, 1.466, 10.047], [-18.054, 1.458, 10.109], [-10.045, 1.392, 10.087], [-14.042, 1.434, 10.098], [-0.027, 4.238, 11.903], [-4.083, 4.355, 11.916], [-8.003, 4.068, 11.972], [-16.041, 4.268, 11.96], [-2.089, 2.926, 12.062], [-12.086, 4.155, 12.087], [-5.905, 2.706, 12.09], [-18.044, 2.887, 12.175], [-10.083, 2.675, 12.235], [-14.186, 2.659, 12.286], [-10.99, 0.511, 13.371], [-4.816, 0.599, 13.381], [-15.443, 0.52, 13.454], [-19.992, 5.935, 13.937], [-7.511, 5.598, 14.102], [-2.174, 1.743, 14.192], [-17.814, 1.907, 14.472], [-13.081, 4.853, 14.534], [-9.211, 2.015, 14.617], [-6.292, 2.454, 14.683], [-17.638, 4.753, 14.781], [-13.69, 2.02, 14.757], [-3.754, 3.783, 15.191], [-10.646, 4.014, 15.666], [-19.893, 3.344, 15.996], [-15.335, 3.891, 15.985], [-1.635, 5.417, 16.17], [-6.098, 4.728, 16.301], [-4.085, 1.095, 16.323], [-8.787, 5.7, 16.807], [-13.51, 5.899, 17.092], [-7.844, 2.678, 17.058], [-18.44, 5.524, 17.509], [-17.594, 2.578, 17.374], [-12.743, 3.0, 17.195], [-2.53, 3.033, 17.631], [-15.946, 0.738, 18.67], [-0.936, 0.751, 18.7], [-5.939, 0.915, 18.412], [-10.934, 0.892, 18.347], [-15.249, 3.658, 18.782], [0.052, 3.558, 18.914], [-5.105, 3.807, 18.823], [-10.214, 3.634, 18.476], [-17.674, 4.264, 20.228], [-2.594, 4.568, 19.999], [-7.715, 4.493, 19.52], [-12.704, 4.445, 19.763], [-18.62, 1.343, 20.159], [-3.623, 1.548, 19.829], [-8.288, 1.661, 19.727], [-13.377, 1.613, 19.741], [-15.91, 2.174, 21.207], [-1.238, 2.364, 21.209], [-5.935, 2.463, 21.348], [-10.751, 2.46, 21.085], [-0.017, 4.858, 21.624], [-5.037, 5.188, 21.417], [-10.066, 5.26, 20.954], [-15.166, 5.044, 21.432], [-18.056, 3.23, 22.986], [-3.54, 3.078, 22.755], [-8.394, 3.215, 22.432], [-13.348, 3.097, 22.389], [-17.522, 0.446, 22.735], [-2.494, 0.211, 22.592], [-7.588, 0.288, 22.238], [-12.448, 0.403, 22.119]]}}, {"contact_face": "(01-12)", "contact_strains_percent": [4.4, -0.3], "area_angstrom2": 91.0, "formula": "Al28As52Au45Ga24Sn12", "electron_barrier_eV": 1.09, "hole_barrier_eV": 0.65, "interface_energy_J_per_m2": 0.51, "k_mesh": [6, 2, 1], "largest_force_eV_per_angstrom": 0.051, "relaxation_settled": true, "thickest_mixed_layer_angstrom": 0.0, "contact_atoms": 57, "contact_atoms_over_3.6_angstrom_from_the_semiconductors": 35, "structure_from_the_learned_potential": {"lattice_angstrom": [[0.0, 5.667, 0.0], [-16.059, 0.0, 0.0], [-3.878, -1.377, 39.093]], "species": ["Au", "Au", "Au", "Au", "Sn", "Sn", "Au", "Au", "Au", "Au", "Au", "Sn", "Au", "Au", "Au", "Au", "Al", "Al", "Al", "Al", "As", "As", "As", "As", "As", "As", "As", "As", "Ga", "Ga", "Ga", "Ga", "Al", "Al", "Al", "Al", "As", "As", "As", "As", "Ga", "As", "Ga", "As", "Ga", "As", "Ga", "As", "Al", "Al", "Al", "Al", "As", "As", "As", "As", "Ga", "As", "Ga", "As", "Ga", "As", "Ga", "As", "Al", "Al", "Al", "Al", "As", "As", "As", "As", "Ga", "As", "Ga", "As", "Ga", "As", "Ga", "As", "Al", "Al", "Al", "Al", "As", "As", "As", "As", "Ga", "As", "Ga", "As", "Ga", "As", "Ga", "As", "As", "As", "As", "As", "Al", "Al", "Al", "Al", "Ga", "Ga", "Ga", "As", "Ga", "As", "As", "As", "As", "As", "As", "Al", "Al", "As", "Al", "Al", "Au", "Sn", "Au", "Au", "Au", "Sn", "Au", "Au", "Au", "Au", "Sn", "Au", "Au", "Au", "Au", "Au", "Au", "Au", "Au", "Au", "Sn", "Sn", "Sn", "Au", "Au", "Au", "Au", "Au", "Au", "Au", "Au", "Au", "Au", "Au", "Au", "Au", "Au", "Au", "Sn", "Sn", "Sn"], "cartesian_positions_angstrom": [[-0.682, 0.758, -16.712], [-11.6, 0.87, -16.591], [-5.583, 0.53, -16.331], [-7.227, 3.934, -16.309], [-2.694, 4.829, -15.099], [-13.85, 4.983, -15.253], [-4.701, 2.879, -14.772], [-15.262, 2.501, -14.712], [-9.9, 2.147, -14.453], [-1.974, 2.139, -14.473], [-12.61, 2.347, -14.364], [-8.638, 5.088, -14.317], [-7.179, 1.798, -14.272], [-11.391, 5.354, -14.106], [-0.202, 5.607, -14.11], [-4.806, 5.966, -13.666], [-14.04, 2.841, -12.237], [-5.955, 2.668, -12.166], [-2.03, 2.915, -12.102], [-10.003, 2.774, -12.026], [-4.088, 4.285, -11.95], [-11.986, 4.226, -11.95], [0.011, 4.28, -12.012], [-7.958, 4.124, -11.921], [-14.051, 1.459, -10.144], [-2.03, 1.434, -10.101], [-10.017, 1.358, -10.038], [-6.014, 1.408, -10.038], [-16.052, 5.712, -10.022], [-7.993, 5.64, -9.999], [-12.063, 5.687, -9.993], [-4.029, 5.668, -9.934], [-14.06, 2.823, -8.07], [-1.993, 2.822, -8.053], [-10.037, 2.819, -8.05], [-6.024, 2.825, -8.035], [0.001, 4.254, -8.034], [-12.054, 4.23, -8.018], [-8.028, 4.223, -8.002], [-4.004, 4.216, -7.982], [-12.044, 0.0, -6.022], [-14.051, 1.422, -6.022], [-8.029, 0.0, -6.022], [-10.037, 1.422, -6.022], [-4.015, 0.0, -6.022], [-6.022, 1.422, -6.022], [0.0, 0.0, -6.022], [-2.007, 1.422, -6.022], [-14.051, 2.833, -4.015], [-10.037, 2.833, -4.015], [-6.022, 2.833, -4.015], [-2.007, 2.833, -4.015], [-12.044, 4.245, -4.015], [-8.029, 4.245, -4.015], [-4.015, 4.245, -4.015], [0.0, 4.245, -4.015], [-12.044, 0.0, -2.007], [-14.051, 1.422, -2.007], [-8.029, 0.0, -2.007], [-10.037, 1.422, -2.007], [-4.015, 0.0, -2.007], [-6.022, 1.422, -2.007], [0.0, 0.0, -2.007], [-2.007, 1.422, -2.007], [-14.051, 2.833, 0.0], [-10.037, 2.833, 0.0], [-6.022, 2.833, 0.0], [-2.007, 2.833, 0.0], [-12.044, 4.245, 0.0], [-8.029, 4.245, 0.0], [-4.015, 4.245, 0.0], [0.0, 4.245, 0.0], [-12.044, 0.0, 2.007], [-14.051, 1.422, 2.007], [-8.029, 0.0, 2.007], [-10.037, 1.422, 2.007], [-4.015, 0.0, 2.007], [-6.022, 1.422, 2.007], [0.0, 0.0, 2.007], [-2.007, 1.422, 2.007], [-14.051, 2.833, 4.015], [-10.037, 2.833, 4.015], [-6.022, 2.833, 4.015], [-2.007, 2.833, 4.015], [-12.044, 4.245, 4.015], [-8.029, 4.245, 4.015], [-4.015, 4.245, 4.015], [0.0, 4.245, 4.015], [-12.044, 0.0, 6.022], [-14.051, 1.422, 6.022], [-8.029, 0.0, 6.022], [-10.037, 1.422, 6.022], [-4.015, 0.0, 6.022], [-6.022, 1.422, 6.022], [0.0, 0.0, 6.022], [-2.007, 1.422, 6.022], [-16.07, 4.216, 7.985], [-4.031, 4.258, 8.022], [-12.029, 4.226, 8.018], [-8.027, 4.243, 8.055], [-14.044, 2.844, 8.005], [-2.024, 2.838, 8.024], [-6.033, 2.822, 8.074], [-10.025, 2.807, 8.066], [-16.059, 5.648, 9.952], [-4.022, 5.75, 9.976], [-12.074, 5.652, 10.011], [-14.069, 1.388, 9.962], [-8.024, 5.653, 10.082], [-1.972, 1.447, 10.046], [-6.051, 1.465, 10.157], [-10.045, 1.371, 10.093], [-3.974, 4.213, 11.859], [-15.949, 4.342, 12.033], [-12.092, 4.156, 11.973], [-14.102, 2.669, 12.032], [-1.905, 2.902, 12.054], [-8.073, 4.255, 12.127], [-10.075, 2.765, 12.113], [-6.007, 2.856, 12.258], [-15.164, 0.579, 13.55], [-4.001, 5.674, 14.049], [-12.86, 2.142, 14.211], [-1.869, 1.751, 14.214], [-12.48, 5.018, 14.306], [-9.543, 5.165, 14.339], [-5.846, 1.951, 14.554], [-10.034, 2.172, 14.547], [-1.04, 4.625, 14.854], [-6.526, 4.622, 14.821], [-15.409, 2.554, 15.381], [-3.505, 3.554, 15.878], [-8.659, 3.725, 16.498], [-13.177, 3.606, 16.748], [-12.653, 0.727, 16.661], [-7.858, 0.98, 16.315], [-2.683, 0.671, 16.608], [-5.059, 1.798, 17.458], [-10.18, 1.744, 17.837], [-15.469, 2.152, 18.061], [-5.653, 4.655, 17.522], [-10.921, 4.627, 18.048], [-0.632, 4.77, 17.688], [-7.402, 2.564, 18.762], [-12.728, 2.005, 19.137], [-2.234, 2.619, 18.542], [-8.199, 5.401, 18.941], [-14.34, 5.3, 18.926], [-3.015, 5.438, 19.229], [-5.621, 0.654, 20.087], [-10.531, 0.709, 20.627], [-0.54, 0.854, 20.359], [-9.683, 3.37, 20.357], [-14.887, 3.072, 20.731], [-4.584, 3.292, 20.112], [-7.02, 4.073, 21.315], [-12.372, 4.303, 20.7], [-1.539, 3.869, 21.098], [-7.913, 1.359, 21.579], [-13.282, 1.062, 21.799], [-2.973, 1.514, 21.55]]}, "structure_relaxed_in_r2scan": {"lattice_angstrom": [[0.0, 5.667, 0.0], [-16.059, 0.0, 0.0], [-4.048, -1.332, 39.128]], "species": ["Au", "Au", "Au", "Au", "Sn", "Sn", "Au", "Au", "Au", "Au", "Au", "Sn", "Au", "Au", "Au", "Au", "Al", "Al", "Al", "Al", "As", "As", "As", "As", "As", "As", "As", "As", "Ga", "Ga", "Ga", "Ga", "Al", "Al", "Al", "Al", "As", "As", "As", "As", "Ga", "As", "Ga", "As", "Ga", "As", "Ga", "As", "Al", "Al", "Al", "Al", "As", "As", "As", "As", "Ga", "As", "Ga", "As", "Ga", "As", "Ga", "As", "Al", "Al", "Al", "Al", "As", "As", "As", "As", "Ga", "As", "Ga", "As", "Ga", "As", "Ga", "As", "Al", "Al", "Al", "Al", "As", "As", "As", "As", "Ga", "As", "Ga", "As", "Ga", "As", "Ga", "As", "As", "As", "As", "As", "Al", "Al", "Al", "Al", "Ga", "Ga", "Ga", "As", "Ga", "As", "As", "As", "As", "As", "As", "Al", "Al", "As", "Al", "Al", "Au", "Sn", "Au", "Au", "Au", "Sn", "Au", "Au", "Au", "Au", "Sn", "Au", "Au", "Au", "Au", "Au", "Au", "Au", "Au", "Au", "Sn", "Sn", "Sn", "Au", "Au", "Au", "Au", "Au", "Au", "Au", "Au", "Au", "Au", "Au", "Au", "Au", "Au", "Au", "Sn", "Sn", "Sn"], "cartesian_positions_angstrom": [[-0.628, 0.778, -16.612], [-11.551, 0.875, -16.535], [-5.392, 0.401, -16.31], [-7.177, 3.91, -16.297], [-2.691, 4.872, -15.011], [-13.898, 4.911, -15.284], [-4.667, 2.906, -14.951], [-15.104, 2.371, -14.74], [-9.789, 2.076, -14.493], [-1.958, 2.142, -14.429], [-12.452, 2.465, -14.3], [-8.69, 5.042, -14.331], [-7.091, 1.719, -14.353], [-11.53, 5.45, -14.019], [-0.173, 5.621, -14.005], [-4.775, 6.08, -13.537], [-14.088, 2.846, -12.238], [-5.973, 2.633, -12.192], [-2.059, 2.936, -12.064], [-10.032, 2.769, -12.067], [-4.131, 4.283, -11.919], [-12.019, 4.205, -11.915], [-0.013, 4.267, -11.944], [-7.978, 4.106, -11.932], [-14.066, 1.466, -10.146], [-2.054, 1.437, -10.086], [-10.034, 1.356, -10.063], [-6.042, 1.422, -10.03], [-16.07, 5.727, -9.999], [-8.008, 5.63, -10.014], [-12.083, 5.693, -9.974], [-4.059, 5.677, -9.922], [-14.064, 2.832, -8.068], [-2.006, 2.832, -8.047], [-10.037, 2.814, -8.059], [-6.038, 2.836, -8.027], [-0.006, 4.261, -8.027], [-12.052, 4.232, -8.014], [-8.039, 4.234, -8.007], [-4.017, 4.222, -7.978], [-12.044, 0.0, -6.022], [-14.051, 1.422, -6.022], [-8.029, 0.0, -6.022], [-10.037, 1.422, -6.022], [-4.015, 0.0, -6.022], [-6.022, 1.422, -6.022], [0.0, 0.0, -6.022], [-2.007, 1.422, -6.022], [-14.051, 2.833, -4.015], [-10.037, 2.833, -4.015], [-6.022, 2.833, -4.015], [-2.007, 2.833, -4.015], [-12.044, 4.245, -4.015], [-8.029, 4.245, -4.015], [-4.015, 4.245, -4.015], [0.0, 4.245, -4.015], [-12.044, 0.0, -2.007], [-14.051, 1.422, -2.007], [-8.029, 0.0, -2.007], [-10.037, 1.422, -2.007], [-4.015, 0.0, -2.007], [-6.022, 1.422, -2.007], [0.0, 0.0, -2.007], [-2.007, 1.422, -2.007], [-14.051, 2.833, 0.0], [-10.037, 2.833, 0.0], [-6.022, 2.833, 0.0], [-2.007, 2.833, 0.0], [-12.044, 4.245, 0.0], [-8.029, 4.245, 0.0], [-4.015, 4.245, 0.0], [0.0, 4.245, 0.0], [-12.044, 0.0, 2.007], [-14.051, 1.422, 2.007], [-8.029, 0.0, 2.007], [-10.037, 1.422, 2.007], [-4.015, 0.0, 2.007], [-6.022, 1.422, 2.007], [0.0, 0.0, 2.007], [-2.007, 1.422, 2.007], [-14.051, 2.833, 4.015], [-10.037, 2.833, 4.015], [-6.022, 2.833, 4.015], [-2.007, 2.833, 4.015], [-12.044, 4.245, 4.015], [-8.029, 4.245, 4.015], [-4.015, 4.245, 4.015], [0.0, 4.245, 4.015], [-12.044, 0.0, 6.022], [-14.051, 1.422, 6.022], [-8.029, 0.0, 6.022], [-10.037, 1.422, 6.022], [-4.015, 0.0, 6.022], [-6.022, 1.422, 6.022], [0.0, 0.0, 6.022], [-2.007, 1.422, 6.022], [-16.068, 4.229, 8.0], [-4.028, 4.264, 8.02], [-12.035, 4.237, 8.018], [-8.032, 4.254, 8.044], [-14.045, 2.849, 8.007], [-2.019, 2.846, 8.026], [-6.034, 2.832, 8.073], [-10.034, 2.82, 8.064], [-16.069, 5.668, 9.966], [-4.027, 5.762, 9.964], [-12.08, 5.655, 10.016], [-14.077, 1.396, 9.967], [-8.028, 5.681, 10.049], [-1.979, 1.458, 10.057], [-6.048, 1.489, 10.166], [-10.062, 1.388, 10.092], [-3.965, 4.227, 11.835], [-15.943, 4.327, 12.038], [-12.126, 4.15, 11.965], [-14.104, 2.661, 12.05], [-1.914, 2.904, 12.079], [-8.1, 4.255, 12.041], [-10.101, 2.783, 12.116], [-6.022, 2.925, 12.268], [-15.138, 0.641, 13.519], [-4.007, 5.668, 14.043], [-12.746, 2.048, 14.171], [-1.784, 1.675, 14.214], [-12.555, 4.924, 14.316], [-9.45, 5.158, 14.333], [-5.802, 1.986, 14.54], [-9.958, 2.199, 14.564], [-0.986, 4.577, 14.71], [-6.504, 4.653, 14.7], [-15.242, 2.61, 15.416], [-3.412, 3.508, 15.843], [-8.488, 3.704, 16.502], [-13.01, 3.543, 16.785], [-12.628, 0.693, 16.678], [-7.836, 0.97, 16.288], [-2.851, 0.636, 16.583], [-5.108, 1.969, 17.538], [-10.206, 1.809, 17.828], [-15.5, 2.165, 18.089], [-5.71, 4.761, 17.426], [-10.773, 4.665, 17.962], [-0.707, 4.752, 17.529], [-7.503, 2.476, 18.85], [-12.786, 1.934, 19.18], [-2.287, 2.611, 18.494], [-8.119, 5.339, 18.97], [-14.439, 5.258, 18.817], [-2.89, 5.376, 19.218], [-5.501, 0.648, 20.116], [-10.549, 0.674, 20.689], [-0.511, 0.845, 20.382], [-9.783, 3.363, 20.393], [-14.886, 3.106, 20.785], [-4.568, 3.337, 20.224], [-7.0, 4.033, 21.364], [-12.408, 4.32, 20.573], [-1.497, 3.773, 21.149], [-7.95, 1.276, 21.474], [-13.339, 0.986, 21.773], [-2.968, 1.425, 21.495]]}}], "run_times": ["structure search with the learned potential PET-MAD, 2 runs (161 to 210 atoms): 723 to 1,263 s each on 16 vCPUs (AMD EPYC).", "r²SCAN relaxation in our DFT code (210 atoms): 435 s on 60 vCPUs (AMD EPYC).", "r²SCAN single point in our DFT code (210 atoms): 957 s on 60 vCPUs (AMD EPYC).", "r²SCAN relaxation in our DFT code (161 atoms): 301 s on 16 vCPUs (AMD EPYC).", "r²SCAN single point in our DFT code (161 atoms): 153 s on 60 vCPUs (AMD EPYC)."]}